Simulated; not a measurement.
{"formula": "Sc6RuAl3", "space_group": "P2_1/m", "property": "orbital make-up of the electronic states", "method": {"name": "r²SCAN, with Löwdin's projections of the states", "program": "our DFT code", "known_error": "In our tests on 61 crystals, our DFT code and VASP agreed within 0.05 eV on a centre and 1 point on a share nine times in ten, but another choice of orbitals often changes a share by 10 to 60% of itself, and typically moves a centre by 0.1 eV, or by 0.3 for an early metal's d and 0.7 for a metal's p."}, "notes": ["Our DFT code projects the states on free atoms' orbitals, made orthogonal by Löwdin's method, and our own script averages over energy, so counts and shares are approximate.", "A shell's centre is the mean energy of the middle 80% of its filled states, over all its element's atoms, and its marks are the means around their 10% and 90% points. Its count includes its share of the bonds, so a formally empty shell has one too.", "Energies are from the Fermi level, and states are counted down to −12 eV, or −17 for Sc 3d and Al 3p. A shell may have gaps between its marks, so its centre is a mean and needn't be a level. Weight in a distant band can pull a mark far out, and the centre too.", "Densities of states are of both spins, and are converged to about 5%, except beside narrow peaks and in dips. Those at the Fermi level are averaged over about 0.1 eV, so beside a steep edge they take in its tail.", "The rest of the states lies in shells that aren't named, such as most elements' outer s, or in no orbital, as between the atoms. Most metals' empty p shells aren't projected on, so their neighbours' counts and shares take in part of that weight.", "The d shell of Sc is wide enough to take in part of the neighbours' states, so its weight in the filled states and at the Fermi level can be too high."], "caution": "The crystal's structure or ground state is in some doubt; see the notes after the results.", "values": {"filled_shells": {"Sc 3d": {"electrons_per_atom": 1.9, "centre_eV": -1.53, "lower_mark_eV": -3.7, "upper_mark_eV": -0.3}, "Ru 4d": {"electrons_per_atom": 7.5, "centre_eV": -2.19, "lower_mark_eV": -3.0, "upper_mark_eV": -1.4}, "Al 3p": {"electrons_per_atom": 2.6, "centre_eV": -2.24, "lower_mark_eV": -5.0, "upper_mark_eV": -0.7}}, "states_at_the_fermi_level_per_eV_per_atom": 0.57, "mean_states_per_eV_per_atom_in_ranges_from_the_fermi_level": {"−1.5 to 0 eV": 0.69, "−0.3 to 0 eV": 0.63, "0 to 0.3 eV": 0.65, "0 to 1.5 eV": 0.89}, "shares_at_the_fermi_level_percent": {"Sc 3d": 74, "Al 3p": 12, "Ru 4d": 3, "the rest": 11}, "states_at_the_fermi_level_per_eV_per_atom_of_its_element": {"Sc 3d": 0.7, "Ru 4d": 0.15, "Al 3p": 0.23}}, "structure": {"cell": {"a": 8.288, "b": 4.822, "c": 10.503, "beta": 109.31}, "sites": [["Sc", "2e", 0.0377, 0.25, 0.4169], ["Sc", "2e", 0.2706, 0.25, 0.0056], ["Sc", "2e", 0.3655, 0.25, 0.3373], ["Sc", "2e", 0.3994, 0.25, 0.6384], ["Sc", "2e", 0.6486, 0.25, 0.1834], ["Sc", "2e", 0.8241, 0.25, 0.8335], ["Ru", "2e", 0.5423, 0.25, 0.9062], ["Al", "2e", 0.1033, 0.25, 0.7195], ["Al", "2e", 0.7304, 0.25, 0.5277], ["Al", "2e", 0.9721, 0.25, 0.1223]], "relaxed_in": "r²SCAN", "starting_structure": "a calculated one from the Alexandria database"}, "ground_state": {"method": "r²SCAN", "program": "our DFT code", "energy_above_hull_meV_per_atom": 33, "magnetic_order": "antiferromagnetic", "kind_of_order_is_decided_in_this_method": false}, "notes_on_the_results": {"notes": ["Within 1.5 eV of the Fermi level the density of states, per eV and atom and averaged over about 0.1 eV, is highest (1.25) at +1.45 eV. Within 1.5 eV of the Fermi level it is lowest (0.57) at the Fermi level.", "The remaining notes are on the crystal's structure and ground state.", "The magnetic order is undecided, since the lowest states are too close to rank with confidence. DFT often gives a metal weak moments that the real one lacks, so this one's may not be real."]}, "run_times": {"this_property": ["Our DFT code, r²SCAN single point with density of states (40 atoms, 120 k-points, 448-point k-mesh for the density of states, spin-polarised): 8.5 min on 16 vCPUs (AMD EPYC)."]}}